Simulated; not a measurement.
{"property": "migration barrier, by several methods", "host": "ZrO2", "host_structure": "monoclinic", "defect": "interstitial C", "charge": 4, "unpaired_electrons": 0, "definition": "The highest point of the lowest path that was found on which the guest can travel without end in at least one direction, counted from the defect's lowest form (a form is a relaxed local minimum), at a fixed charge and spin. As for diffusion in equilibrium, the path needn't pass through that form, though a guest that starts there has to get out of it first. The guest may take a host atom's site while that atom stays beside it (within 3.3 Å for the lowest form, unless the path has a lower one, and about 4.7 Å on the way, or 0.3 Å more in the larger cell). It leaves out the energy to form the defect, and any trapping at others. That path is r²SCAN's, for travel along [0 0 1]. A rough first look in r²SCAN tried the charges +4, +2, 0 and −2. This one was taken as the lowest of those over part of the gap. It needn't be the stable one at a given Fermi level.", "in_every_method": "The structures are r²SCAN's, in fixed supercells on the host's r²SCAN lattice, and the other methods' values are at those. A method shares the doubts of those that it builds on. There is no zero-point, thermal or spin–orbit term, and the two functionals have no added dispersion term. The values are for supercells with no spin polarisation, and a state with opposite moments on two parts of the defect can be lower. A charged cell has a uniform background, and no correction, which would nearly cancel in a barrier.", "check_against_measurements": "The only measured barriers of interstitials in oxides were of H, Li and He in TiO₂, SnO₂ and In₂O₃. The methods agreed far better with each other than with those. The search can miss a lower form or path, which no later method would mend, and a measured barrier can include trapping or be along a harder direction.", "methods": [{"method": "r²SCAN", "program": "dft", "how": "Plane-wave PAW DFT, on the host's r²SCAN lattice, with the supercell fixed and all atoms free. Forms were relaxed from many starts and joined by climbing-image elastic bands, in r²SCAN at 420 eV, in 96 sites with one mean-value k-point. The search then went on from its low forms and hops in 240 sites with the Γ point. In all it took 149 relaxations and 139 bands in r²SCAN. r²SCAN's barrier is from single points on the deciding structures, at 520 eV with one mean-value k-point. Those runs were made earlier, and aren't among the times below.", "known_error": "It missed 5 measured barriers in oxides by 0.42 eV on average (at worst 1.16 too low).", "barrier_eV": 0.8}, {"method": "HSE06", "program": "dft", "how": "r²SCAN's value, plus the change from r²SCAN to HSE06 in self-consistent single points, in 96 sites at 520 eV with one mean-value k-point.", "known_error": "It missed 5 measured barriers in oxides by 0.44 eV on average (at worst 1.17 too low).", "barrier_eV": 0.86}, {"method": "RPA+ on r²SCAN's orbitals", "program": "dft", "how": "r²SCAN's value, plus the change from r²SCAN to exact exchange with random-phase correlation and a local short-range correction, evaluated once on r²SCAN's orbitals. That is for the whole cell of 96 sites at 500 eV, without the cores' correlation, at the one k-point (½, ½, 0).", "known_error": "It missed 5 measured barriers in oxides by 0.47 eV on average (at worst 1.16 too low). Another k-point moved its change by up to 0.24 eV in a test with a small gap, and by 0.03 or less in four others.", "barrier_eV": 0.79, "each_run_with_its_scf": ["30.1 minutes on 32 vCPUs, with 26 GiB", "28.8 minutes on 32 vCPUs, with 26 GiB"]}, {"method": "RPA+ on HSE06's orbitals", "program": "dft", "how": "HSE06's value, plus the change from HSE06 to exact exchange with random-phase correlation and a local short-range correction, evaluated once on HSE06's orbitals. That is for the whole cell of 96 sites at 500 eV, without the cores' correlation, at the one k-point (½, ½, 0).", "known_error": "It missed 5 measured barriers in oxides by 0.47 eV on average (at worst 1.16 too low). Other k-points moved its change by up to 0.05 eV in five hops in Si and Ge.", "barrier_eV": 0.8, "each_run_with_its_scf": ["37.7 minutes on 32 vCPUs, with 38 GiB", "38.8 minutes on 32 vCPUs, with 39 GiB"]}, {"method": "CCSD(T) embedded in RPA+", "program": "dft", "how": "The value in RPA+ on HSE06's orbitals, plus the change when coupled cluster with singles, doubles and perturbative triples replaces it for 64 electrons on and around 1 C, 5 O and 3 Zr, in the same cell and at the same k-point. It keeps about 8 to 11 virtual natural orbitals for each occupied one, with an MP2 correction for more. The rest of the crystal stays in RPA+.", "known_error": "It missed 5 measured barriers in oxides by 0.46 eV on average (at worst 1.13 too low). A larger region or more virtual orbitals moved it by up to 0.03 eV in five simple closed-shell hops.", "barrier_eV": 0.92, "each_run_with_its_scf_and_rpa": ["86.8 minutes on 32 vCPUs, with 42 GiB", "68.3 minutes on 32 vCPUs, with 43 GiB"]}], "warnings_in_those_runs": {"correlation_precision": "With these settings, the correlated method runs partly below double precision."}, "structures": {"about": "r²SCAN's places in the smaller cell, in Å, of the atoms near the change, at the minimum and then at the saddle, where like atoms are paired by nearness. The saddle needn't lie beside the minimum, so the arrows needn't show a single hop, and an atom's periodic image may be nearer to the guest than the place that is shown. A star marks CCSD(T)'s region.", "unit_cell_ang": [[5.154, 0.0, 0.0], [0.0, 5.226, 0.0], [-0.872, 0.0, 5.259]], "supercell_ang": [[-1.744, 0.0, 10.518], [9.436, 0.0, 5.259], [-0.872, 10.451, 5.259]], "atoms": ["C* 0.00 0.00 0.00 → 0.63 1.08 0.77", "O* -0.30 1.24 -0.02 → -0.30 1.93 0.39", "O* 0.22 -0.75 -1.01 → 0.53 -1.51 -1.41", "O* -0.01 -0.58 1.15 → 0.22 -0.15 0.85", "O* 1.86 1.63 1.96 → 1.44 1.52 1.76", "O* 2.35 1.60 -0.65 → 1.97 1.46 -0.47", "Zr* 1.82 0.24 -2.22 → 1.63 0.06 -2.11", "Zr* -1.37 -2.55 -1.63 → -1.26 -2.49 -1.61", "Zr* 1.37 -2.30 0.64 → 1.30 -2.18 0.51", "Zr 1.35 3.19 0.63 → 1.33 3.44 0.53", "Zr -2.11 0.54 1.19 → -1.97 0.48 1.08", "Zr -1.28 2.73 -1.72 → -1.28 2.76 -1.70", "O 2.70 -0.99 -0.45 → 2.84 -0.97 -0.42", "O 0.08 1.43 -2.56 → -0.12 1.18 -2.31", "O -2.78 1.65 -0.55 → -2.77 1.62 -0.57", "O -0.43 -3.14 0.22 → -0.55 -2.99 0.41", "O -2.41 -0.94 -0.33 → -2.40 -0.93 -0.40", "O 0.41 3.78 -1.17 → 0.47 3.84 -1.33", "O -0.93 1.32 2.69 → -1.00 1.08 2.91", "O 0.00 -3.86 -2.38 → -0.10 -4.08 -2.24", "O 0.83 -0.74 -3.79 → 0.91 -0.54 -4.02", "Zr 0.80 0.18 3.28 → 0.78 0.08 3.41", "O 2.30 -3.66 -0.62 → 2.31 -3.64 -0.60", "O -1.94 -1.03 -2.96 → -1.96 -1.00 -3.00", "O -0.03 4.51 1.38 → 0.04 4.71 1.31", "Zr 3.47 0.51 0.99 → 3.51 0.47 1.00", "O 2.24 -1.05 2.22 → 2.21 -1.01 2.22", "O -2.31 4.27 -0.41 → -2.28 4.26 -0.38", "O 3.29 -1.02 -3.08 → 3.24 -1.06 -3.04"]}, "run_times": ["r²SCAN single point, in the DFT code, 2 runs (97 atoms): 10 to 11 s each on 16 vCPUs (AMD EPYC).", "HSE06 single point, in the DFT code, 2 runs (97 atoms): 50 to 52 s each on 16 vCPUs (AMD EPYC).", "RPA+ single point on r²SCAN's orbitals, in the DFT code, 2 runs (97 atoms): 1,731 to 1,804 s each on 32 vCPUs (AMD EPYC).", "RPA+ single point on HSE06's orbitals, in the DFT code, 2 runs (97 atoms): 2,262 to 2,331 s each on 32 vCPUs (AMD EPYC).", "CCSD(T) within RPA+ single point on HSE06's orbitals, in the DFT code, 2 runs (97 atoms): 4,101 to 5,212 s each on 32 vCPUs (AMD EPYC)."]}